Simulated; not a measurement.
{"formula": "YScCu10", "space_group": "Pmmm", "property": "Bader charges", "method": {"name": "r²SCAN, with Bader's analysis of the density", "program": "our DFT code", "known_error": "In our tests on over 100 crystals, our DFT code's and VASP's mean charges of an element differed by 0.01 e in the median, and by about 0.3 e at most, in perchlorates, where our DFT code's match a calculation with all the electrons."}, "notes": ["Sites are numbered by element in the order of the structure's list, and are given only where an element's atoms differ by 0.05 e or more.", "A Bader charge is not an oxidation state: in a salt it's usually smaller, and in an alloy it also counts how the atoms share the space.", "Our own script averages the atoms' charges, and gives any maximum of the density on a bond between two like atoms of a non-metal or metalloid to those atoms.", "Electrons between the atoms, as in an electride, count as an atom's unless the density has a maximum there."], "structure": {"cell": {"a": 4.045, "b": 4.914, "c": 8.514}, "sites": [["Y", "1a", 0, 0, 0], ["Sc", "1g", 0, 0.5, 0.5], ["Cu", "1d", 0.5, 0, 0.5], ["Cu", "1f", 0.5, 0.5, 0], ["Cu", "2q", 0, 0, 0.3398], ["Cu", "2r", 0, 0.5, 0.1748], ["Cu", "4v", 0.5, 0.2516, 0.254]], "relaxed_in": "r²SCAN", "starting_structure": "a calculated one from the Alexandria database"}, "values": {"mean_charges_e": {"Y": 1.74, "Sc": 1.65, "Cu": -0.34}, "charges_of_unlike_sites_e": {"Cu1": -0.28, "Cu2": -0.33, "Cu3": -0.38, "Cu4": -0.41, "Cu5": -0.3}, "mean_basin_volumes_Å3": {"Y": 15.1, "Sc": 11.8, "Cu": 14.2}}, "ground_state": {"method": "r²SCAN", "program": "our DFT code", "energy_above_hull_meV_per_atom": 16, "magnetic_order": "none"}, "run_times": {"this_property": ["Our DFT code, r²SCAN single point with Bader charges (12 atoms, 504 k-points): 44 s on 4 vCPUs (AMD EPYC)."]}}